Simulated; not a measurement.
{"formula": "CaMgGe", "space_group": "Pnma", "property": "relaxed structure and formation energy", "method": {"name": "r²SCAN", "program": "dft", "known_error": "On alloys and other crystals with few anions or none in our tests, it missed measured formation enthalpies by 0.05 eV per atom and volumes by 1.5% on average."}, "notes": ["A learned potential took the relaxation's first steps, and DFT finished it. No distortion of lower symmetry was looked for, except any that an order of spins or orbitals brings, so the crystal may be unstable against one.", "The hull is built from a list of measured and predicted phases of these elements, in the same method. Most of those were relaxed by a learned potential and then loosely by DFT, which in a few left the potential's cell as it was.", "The formation energy is relative to fcc Ca, hcp Mg and diamond Ge."], "caution": "Some of these results are doubtful; see the notes after them.", "structure": {"cell": {"a": 7.5, "b": 4.439, "c": 8.332}, "sites": [["Ca", "4c", 0.0198, 0.25, 0.1804], ["Mg", "4c", 0.1425, 0.25, 0.5632], ["Ge", "4c", 0.2691, 0.25, 0.8854]], "relaxed_in": "r²SCAN", "before_relaxation": {"source": "a calculated one from the Materials Project", "space_group": "Pnma", "cell": {"a": 7.509, "b": 4.439, "c": 8.332}, "sites": [["Ca", "4c", 0.0204, 0.25, 0.1802], ["Mg", "4c", 0.1422, 0.25, 0.5628], ["Ge", "4c", 0.2699, 0.25, 0.8852]]}}, "values": {"formation_energy_eV_per_atom": -0.661, "energy_above_hull_meV_per_atom": 0, "cohesive_energy_eV_per_atom": 3.22, "band_gap_eV": 0.2, "gap_is_direct": false, "least_direct_gap_eV": 0.28, "density_g_per_cm3": 3.28, "volume_Å3_per_atom": 23.11, "magnetic_order": "none", "dimensions_of_bonding": 3, "is_polar": false, "nearest_neighbours_Å": {"Mg–Ge": 2.75, "Ca–Ge": 3.09}, "neighbours": {"Ca": "5 Ge (1 at 3.09, 2 at 3.15 and 2 at 3.22 Å), 6 Mg at 3.31 to 3.51 Å and 2 Ca at 3.75 Å", "Mg": "4 Ge (2 at 2.75, 1 at 2.83 and 1 at 2.85 Å), 2 Mg at 3.26 Å and 6 Ca at 3.31 to 3.51 Å", "Ge": "4 Mg (2 at 2.75, 1 at 2.83 and 1 at 2.85 Å) and 5 Ca (1 at 3.09, 2 at 3.15 and 2 at 3.22 Å)"}, "lowest_mixture_of_other_formulas": [{"formula": "Ca3Mg4Ge4", "space_group": "Immm", "share_of_atoms": 0.733, "formation_energy_eV_per_atom": -0.577, "structure_is_from": "Alexandria"}, {"formula": "Ca2Ge", "space_group": "Pnma", "share_of_atoms": 0.2, "formation_energy_eV_per_atom": -0.723, "structure_is_from": "the Materials Project"}, {"formula": "Mg", "share_of_atoms": 0.067}], "energy_above_that_mixture_meV_per_atom": -93}, "notes_on_the_results": {"notes": ["With a gap as narrow as this crystal's, r²SCAN can put the wrong valley lowest, as it does in Ge.", "Learned potentials relaxed some other structures of this formula and put them higher, and DFT didn't calculate them, so one may still be lower. The nearest are in space groups P4/nmm and P6_3/mmc, and are estimated to lie about 20 and 100 meV per atom higher.", "The relaxed crystal is itself among the listed phases, one from the Materials Project, and the Materials Project or the COD lists a sample in its space group.", "No moments survive from a start with parallel spins.", "The band gap is indirect, from Γ to the zone-boundary point k = (0, 0.5, 0.5). The least direct gap lies at Γ. Here k is in the reciprocal axes of the conventional cell.", "In r²SCAN, a gap as narrow as this crystal's is often half the real one, or less."]}, "run_times": {"relaxation_and_ground_state": ["The learned potential PET-MAD, first guess at the structure, which DFT may not use (12 atoms): 11 s on 4 vCPUs (Intel Xeon).", "r²SCAN single point, 4 runs (12 atoms): from 5 s (54 k-points, light settings) to 21 s (45 k-points, spin-polarised) on 4 vCPUs, summing to 51 s.", "r²SCAN relaxation (12 atoms, 72 k-points, 4 steps): 24 s on 4 vCPUs (AMD EPYC 9R45).", "r²SCAN single point with band energies, 5 runs (12 atoms, 90 k-points): from 12 s (bands at 10 k-points) to 45 s (bands at 88 k-points) on 4 vCPUs (Intel Xeon 6975P-C), summing to 1.8 min.", "Together these used 13 vCPU-minutes."]}}